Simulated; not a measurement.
{"formula": "VMo2Se2S4", "space_group": "P3m1", "property": "piezoelectric response", "method": {"name": "r²SCAN+U+rVV10 (U = 2.7 eV on Mo and 1 eV on V), from the Berry phases and stresses of strained cells, the Born charges and the vibrations at Γ, at 0 K", "program": "dft", "known_error": "In our tests of r²SCAN on three crystals like wurtzite, d₃₃ was 2 to 20% from the measured one, and a soft crystal's coefficients, or those whose electrons' and atoms' parts largely cancel, can be much further off; none of those tests was on a magnet or was in r²SCAN+U+rVV10."}, "notes": ["The coefficients are the independent ones of one domain, in Voigt's notation, with x along a and y in the plane of a and b. e is for a held strain, and d for a free crystal. Both change sign in the inverted crystal.", "The remaining notes are on the crystal's structure and ground state.", "r²SCAN+rVV10 can choose the wrong magnetic order, or give one to a crystal that really has none."], "caution": "Some of these results are doubtful; see the notes after them.", "values": {"largest_longitudinal_e_C_per_m2": null, "largest_longitudinal_d_pC_per_N": null, "largest_shear_d_pC_per_N": null, "size_of_hydrostatic_d_pC_per_N": null, "largest_longitudinal_g_mV_m_per_N": null, "largest_thickness_coupling_k2_percent": null, "largest_shear_thickness_coupling_k2_percent": null, "largest_clamped_film_e31f_C_per_m2": null, "largest_harvesting_figure_GPa": null, "e_C_per_m2": null, "d_pC_per_N": null}, "structure": {"cell": {"a": 3.217, "c": 19.426}, "sites": [["V", "1a", 0, 0, 0], ["Mo", "1a", 0, 0, 0.3549], ["Mo", "1b", "1/3", "2/3", 0.6732], ["Se", "1b", "1/3", "2/3", 0.083], ["Se", "1b", "1/3", "2/3", 0.917], ["S", "1a", 0, 0, 0.5938], ["S", "1a", 0, 0, 0.7526], ["S", "1b", "1/3", "2/3", 0.2755], ["S", "1b", "1/3", "2/3", 0.4343]], "relaxed_in": "r²SCAN+rVV10", "starting_structure": "a calculated one from the Alexandria database"}, "ground_state": {"method": "r²SCAN+rVV10", "program": "dft", "energy_above_hull_meV_per_atom": 29, "magnetic_order": "ferromagnetic", "kind_of_order_is_decided_in_this_method": false}, "notes_on_the_results": {"notes": ["No reliable coefficients were found. In r²SCAN+rVV10 the gap is under 0.3 eV, so the crystal was relaxed again in r²SCAN+U+rVV10, with a U of 2.7 eV on Mo and 1 eV on V. These results are for that crystal, and the structure that is given is the one from which it began. The new cell is 0.3% larger, and its gap on the k-mesh is 0.62 eV. With the atoms free, the lowest eigenvalue of the elastic constants, which counts a shear's constant twice, is −3571.2 GPa, and still −14.0 GPa with the vibrations and strains stiffened by their likely error, so in this method the structure is mechanically unstable. The lowest eigenvalue belongs to the strain ε₄, with x along a and y in the plane of a and b. What the strained cells gave in r²SCAN+U+rVV10 follows. Those numbers are for a cell that is held in this shape, and don't count as results. Elastic constants, with the atoms free and no field: C₁₁ = 189, C₁₂ = 58.6, C₁₃ = 7.6, C₃₃ = 42.1, C₄₄ = −1786 and C₁₄ = 0.7 GPa. Piezoelectric stress coefficients, with x along a and y in the plane of a and b: e₁₅ = 0.27, e₂₂ = −0.16, e₃₁ = −0.01 and e₃₃ = −0.02 C/m².", "The lowest vibration at Γ, at 2 cm⁻¹, is too near zero to tell whether the crystal would distort.", "The remaining notes are on the crystal's structure and ground state.", "The magnetic order is undecided, since the lowest states are too close to rank with confidence.", "Calculated moments can open a gap as narrow as this crystal's in one that is really a metal, as r²SCAN's do in TaSe₂, though a real gap may also be wider."]}, "run_times": {"this_property": ["r²SCAN+U+rVV10 single point, 2 runs (9 atoms, spin-polarised): 15 s (98 k-points) and 31 s (288 k-points) on 4 vCPUs (AMD EPYC).", "r²SCAN+U+rVV10 relaxation, 2 runs (9 atoms, spin-polarised): 12 s (144 k-points, 6 steps) and 12 s (288 k-points, 2 steps) on 16 vCPUs (AMD EPYC).", "r²SCAN+U+rVV10 single point with band energies, 2 runs (9 atoms, 288 k-points, spin-polarised): 15 s (bands at 53 k-points) and 29 s (bands at 122 k-points) on 16 vCPUs (AMD EPYC).", "r²SCAN+U+rVV10 finite-difference Γ-point phonons with their ground state (9 atoms, 200 k-points, spin-polarised): 3.3 min on 16 vCPUs (AMD EPYC).", "r²SCAN+U+rVV10 single point with Berry-phase polarisation (9 atoms, 288 k-points, spin-polarised): 32 s on 4 vCPUs (AMD EPYC).", "r²SCAN+U+rVV10 single point with Berry-phase polarisation, 23 runs (9 atoms, spin-polarised): from 18 s (288 k-points) to 61 s (588 k-points) on 16 vCPUs, summing to 11 min.", "HSE06 single point (9 atoms, 98 k-points, spin-polarised): 52 s on 16 vCPUs (AMD EPYC).", "HSE06 DFPT permittivity and Born charges with their ground state (9 atoms, 98 k-points, 128-point k-mesh for the field's response in a reduced basis, 288-point k-mesh for the sum of the electric susceptibility, 16-point k-mesh for the exact exchange in that response, spin-polarised): 66 min on 32 vCPUs (Intel Xeon).", "Together these used 40 vCPU-hours."]}}